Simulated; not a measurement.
{"formula": "AgHg2BS4", "space_group": "Pmn2_1", "property": "point defect", "of": {"defect": "S vacancy", "site": ["S", "4b", 0.2088, 0.6784, 0.5848]}, "method": {"name": "DD-RSH-CAM supercell at one k-point, with the atoms held where r²SCAN left them after a search in PBEsol, and corrected for its size", "program": "VASP 6.6.1, with our DFT code for the band gap and the permittivities, and pydefect 0.10.1 for the correction", "known_error": "Seven anion vacancies' levels were 0.2 eV from measured ones on average."}, "notes": ["The remaining notes are on the crystal's structure and ground state.", "r²SCAN puts Cu's and Ag's filled d levels too high, so such a compound's gap is typically 0.6 to 1.1 eV too narrow, and can close."], "caution": "Some of these results are doubtful; see the notes after them.", "structure": {"cell": {"a": 7.796, "b": 6.621, "c": 6.456}, "sites": [["Ag", "2a", 0, 0.148, 0], ["Hg", "4b", 0.2432, 0.2992, 0.4694], ["B", "2a", 0, 0.8108, 0.4944], ["S", "2a", 0, 0.0816, 0.6084], ["S", "2a", 0, 0.8099, 0.1947], ["S", "4b", 0.2088, 0.6784, 0.5848]], "relaxed_in": "r²SCAN", "starting_structure": "a calculated one from the Alexandria database"}, "values": {"host_band_gap_eV": 1.88, "stable_charges": null, "transition_levels": [{"charges": "+2/0", "above_valence_band_eV": null, "below_conduction_band_eV": null}]}, "ground_state": {"method": "r²SCAN", "program": "our DFT code", "energy_above_hull_meV_per_atom": 29, "magnetic_order": "none"}, "notes_on_the_results": {"notes": ["Charges from +2 to −2 were calculated, in a supercell of 64 atoms whose images lie 12.1 Å apart. There, at one mean-value k-point, away from Γ, VASP relaxed 15 defect structures with PBEsol, and then, with r²SCAN, the best at each charge that the defect held. A relaxation stops, often at its first step in the second functional, once it is predicted to gain under 4 meV more in the first or 8 meV in the second, and that gain is counted. One that runs out of steps may have up to 50 meV left. The size correction (after Kumagai and Oba) uses a static permittivity of 14 to 23 by axis. Of three sites it is on the one that is lowest at a charge of +2, by 0.17 and 0.46 eV in PBEsol. Its other charges were started only there, and on another site its levels may differ.", "VASP then ran DD-RSH-CAM on five of the defect's structures and on the perfect cell, with the atoms held. Those are the states that were stable in r²SCAN or might become so, and the hybrid hasn't tested any other charge. The valence-band top is the perfect cell's highest level, moved by r²SCAN's step from its k-point to the true top, and the gap of 1.9 eV is DD-RSH-CAM's by our DFT code. These values leave out spin–orbit coupling, which narrows the ground state's gap by 0.02 eV. DD-RSH-CAM's share of exact exchange falls from 100% at short range to 12% at long range, which is the inverse of the crystal's electronic permittivity, and is half way between at 0.4 Å.", "As the Fermi level rises through the gap, the defect's charge seems to go from +2 to 0. (+2/0) isn't settled: at a charge of +1, not every starting structure settled in the search for a distortion that traps its electron. Whatever that state's energy, the charges +2 and 0 cross 0.92 eV above the valence-band top and 0.95 eV below the conduction-band bottom. The charge of 0 may not be stable at all, since the state at a charge of +1 may lie lower. No negative state was found to be stable in the gap.", "Counting from the valence-band top, the study from r²SCAN's energies, in HSE06's gap of 1.6 eV, has (+2/0) unsettled at 0.71 eV.", "At a charge of +2, its nearest B (at first 1.94 Å away) moves about 0.65 Å outwards. At a charge of 0, one S atom nearby moves 3.2 Å, into the empty site (so that the vacancy is then on that atom's site), and then has 1 B at 1.83 Å, 1 Ag at 2.60 Å and 1 Hg at 2.68 Å.", "Not every starting structure settled in the search for a distortion that traps an electron at a charge of +2, so a lower state at a charge of +1 may have been missed.", "These further numbers aren't settled. By DD-RSH-CAM's own states, at +2, +1, 0, −1 and −2, (+2/+1) lies 0.44 eV inside the conduction band. The energy of so spread an electron depends on the cell. At its one k-point, the perfect crystal's lowest empty level lies 1.05 eV above the conduction-band bottom, and the electron gains up to 0.21 eV by exchange with itself.", "At a charge of 0 the vacancy has moved from the site that is named to a neighbouring one, which may be of another kind. Only the nearest neighbours are listed, so longer bonds may be left out."]}, "run_times": {"this_property": ["Our DFT code, r²SCAN DFPT permittivity and Born charges with their ground state (16 atoms, 72 k-points, 180-point k-mesh for the density and further k-points of its own for the field's response): 4.5 min on 4 vCPUs (AMD EPYC 9R45).", "Our DFT code, RPA@r²SCAN dielectric matrix at one q-point with its ground state (16 atoms, 2 k-points, 1,390 empty bands, 150 eV screening cutoff): 33 s on 16 vCPUs (AMD EPYC).", "Our DFT code, DD-RSH-CAM single point (16 atoms, 54 k-points): 3.0 min on 16 vCPUs (AMD EPYC).", "Our DFT code, DD-RSH-CAM's screened stand-in single point with band energies (16 atoms, 54 k-points, bands at 2 k-points): 3.9 min on 16 vCPUs (AMD EPYC).", "Our DFT code, r²SCAN single point (16 atoms, 36 k-points): 16 s on 4 vCPUs (Intel Xeon 6975P-C).", "Our DFT code, HSE06 single point with band energies (16 atoms, 54 k-points, bands at 2 k-points): 3.2 min on 16 vCPUs (AMD EPYC).", "Our DFT code, r²SCAN single point with band energies (16 atoms, 64 k-points, bands at 4 k-points): 21 s on 4 vCPUs (AMD EPYC).", "Our DFT code, r²SCAN DFPT Γ-point phonons, permittivity and Born charges with their ground state (16 atoms, 72 k-points, 294-point k-mesh for the density and further k-points of its own for the field's response): 2.9 min on 16 vCPUs (AMD EPYC).", "Our DFT code, r²SCAN DFPT Γ-point phonons with their ground state (16 atoms, 256 k-points): 3.3 min on 16 vCPUs (AMD EPYC).", "pydefect, finite-size charge corrections, 24 runs: 2 to 4 s each on 4 vCPUs, summing to 61 s.", "Its runs, timed or not, include those on the perfect crystal, and the semilocal search for the defect's structures."]}}